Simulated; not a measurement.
{"material": "amorphous La₁O₀.₉₁N₀.₃₉ on monolayer MoTe₂", "family": "amorphous insulators on monolayer channels", "design": {"channel": "MoTe2", "host": "La", "guest": null, "share": 0.3, "nitrogen": 0.3}, "what": "one periodic stack of partly crystallised La₁O₀.₉₁N₀.₃₉ and monolayer MoTe₂, with two interfaces", "formula": "La54Mo12H8N22O52Te24", "method": "A stack is periodic, with one perfect trigonal prismatic sheet of 12 formula units between the two faces of a film of the insulator. The film was melted and quenched alone by the learned potential PET-MAD, with every mass set to 25 u, and four hydrogens on each face, which extra anions balance (two H₂O in an oxide). Restraints kept it within 21 Å, the anions apart, and each hydrogen on an anion near its face. That potential, with D3's dispersion, laid the sheet on the film and set the stack's height. Then r²SCAN+rVV10 relaxed its atoms for up to about eight steps at Γ, and r²SCAN at one other k-point lined up the sheet and the film's middle by the potentials at their atoms. The insulator's edges are medians over 6 cells of the glass alone, which PET-MAD quenched and r²SCAN relaxed. They are from PBE0 with 1/ε∞ of exact exchange, in one snapshot of PET-MAD's zero-point and 300 K vibrations. The sheet is cut from the 2H crystal, as r²SCAN+rVV10 relaxes that. Its edges are the free sheet's in HSE06, each moved as spin–orbit coupling moves r²SCAN's. The code is our DFT code, but for the crystal, the spin–orbit shifts and the glass's ε∞, which are VASP's.", "check_against_measurements": {"summary": "This method failed its check, against 20 barriers for holes by photoemission on MoS₂ and WS₂ of one or more layers. A change of insulator was 1.31 eV off (root mean square), where 0.5 was allowed and predicting no change gives 1.28. The values were 1.0 eV off, and the worst, one each of TiO₂ and ZnO, 2.5 eV. Three changes of channel on silica were 0.95 eV off, against 0.57. Six conduction edges by internal photoemission were from 0.4 eV too low to 1.4 eV too high. These figures are from before hydrogen was tethered to the anions in the melt. The channel's gap, which the barrier for electrons subtracts, is unchecked, as are the density, the permittivity and the bonds.", "properties": {}}, "caveats": ["The barriers rest on the dipoles of the film's faces, which the potential and the assumed amount of hydrogen set, and the standard errors leave that out. The potential feels no long-range field, and nothing keeps a film unpolarised. So a stack's barriers are for the film's middle, between faces whose own can differ by 2 eV. An insulator that is grown on a sheet may meet it quite differently, and its screening of the sheet's gap isn't included.", "A stack has a gap if r²SCAN gives it over 0.3 eV at its one k-point. The others are averaged in, and the mean is unsound if they are the majority.", "By our own rule, a cell is partly crystallised if its cations' strongest Bragg peak is over half a perfect crystal's. Glassy ones have 0.15 to 0.4 of it, and some lie between.", "The hybrid's gaps of these glasses can miss those of real films by about 2 eV either way. Silica's is 9.9 eV against a measured 8.9 (Afanas'ev and Stesmans, 2000).", "The quick quench leaves defects in some films, such as molecules of water, or silicon with under four anions."], "this_stack": {"electron_barrier_ev": null, "hole_barrier_ev": null, "r2scan_gap_at_one_k_point_ev": 0.042}, "mean_of_all_stacks": {"electron_barrier_ev": null, "hole_barrier_ev": null, "percent_with_a_gap": 0.0}, "partly_crystallised": true, "strongest_bragg_peak_of_the_cations": 0.855, "closest_pair_across_without_hydrogen": {"atoms": "Te–O", "angstrom": 3.16}, "hydrogens_on_no_anion": 0, "oxygens_with_two_or_more_hydrogens": 0, "quench_ps": 15.9, "structure_from_learned_potential": {"lattice_angstrom": [[12.271, 0.0, 0.0], [-6.135, 10.627, 0.0], [0.0, 0.0, 25.871]], "sites_fractional": [["Mo", 0.1591, 0.668, 0.0599], ["Te", 0.8272, 0.3338, 0.9864], ["Te", 0.8276, 0.3356, 0.1295], ["Mo", 0.329, 0.0002, 0.0597], ["Te", 0.9965, 0.6672, 0.9871], ["Te", 0.9919, 0.6655, 0.1288], ["Mo", 0.1639, 0.1702, 0.0581], ["Te", 0.8252, 0.8299, 0.9888], ["Te", 0.8283, 0.8305, 0.1275], ["Mo", 0.3316, 0.5004, 0.0592], ["Te", 0.9925, 0.1653, 0.9898], ["Te", 0.9921, 0.1661, 0.1243], ["Mo", 0.4927, 0.8301, 0.0602], ["Te", 0.1602, 0.4987, 0.9929], ["Te", 0.1604, 0.4985, 0.128], ["Mo", 0.4891, 0.3291, 0.0569], ["Te", 0.1599, 0.9997, 0.9914], ["Te", 0.159, 0.9997, 0.1276], ["Mo", 0.6586, 0.6681, 0.0581], ["Te", 0.3267, 0.3341, 0.9869], ["Te", 0.3281, 0.333, 0.1283], ["Mo", 0.8265, 0.9954, 0.0586], ["Te", 0.4935, 0.6672, 0.9881], ["Te", 0.4952, 0.666, 0.1299], ["Mo", 0.6633, 0.1734, 0.0589], ["Te", 0.3276, 0.8324, 0.9908], ["Te", 0.3271, 0.8331, 0.1296], ["Mo", 0.8319, 0.4998, 0.0572], ["Te", 0.4919, 0.1635, 0.9881], ["Te", 0.4961, 0.1687, 0.1276], ["Mo", 0.9922, 0.8295, 0.0581], ["Te", 0.6606, 0.4998, 0.9892], ["Te", 0.6595, 0.4976, 0.1234], ["Mo", 0.9884, 0.3329, 0.0585], ["Te", 0.6607, 0.0018, 0.9933], ["Te", 0.6617, 0.0023, 0.1278], ["La", 0.8335, 0.0716, 0.4101], ["O", 0.6055, 0.3037, 0.6533], ["La", 0.7539, 0.8375, 0.8516], ["La", 0.0451, 0.1428, 0.8487], ["La", 0.2412, 0.2726, 0.7391], ["N", 0.379, 0.1786, 0.7315], ["O", 0.4838, 0.0353, 0.8071], ["O", 0.914, 0.9488, 0.6296], ["O", 0.7181, 0.8575, 0.2407], ["La", 0.6061, 0.2703, 0.7425], ["O", 0.72, 0.1735, 0.2598], ["O", 0.7924, 0.7207, 0.5607], ["La", 0.3878, 0.8467, 0.6096], ["O", 0.3673, 0.1702, 0.2459], ["O", 0.48, 0.6692, 0.5705], ["La", 0.0478, 0.1756, 0.615], ["N", 0.5805, 0.2931, 0.8448], ["O", 0.8542, 0.0401, 0.8017], ["La", 0.6887, 0.8136, 0.6196], ["La", 0.0333, 0.8389, 0.619], ["O", 0.0925, 0.2264, 0.4571], ["La", 0.6136, 0.6353, 0.2879], ["O", 0.4033, 0.8562, 0.7001], ["O", 0.7094, 0.4994, 0.751], ["O", 0.0365, 0.1644, 0.7057], ["O", 0.2647, 0.6437, 0.3834], ["La", 0.619, 0.9661, 0.5059], ["N", 0.146, 0.0766, 0.5494], ["N", 0.7136, 0.5091, 0.4707], ["La", 0.2711, 0.9867, 0.5214], ["La", 0.5896, 0.6085, 0.5062], ["La", 0.3805, 0.5239, 0.8404], ["La", 0.9181, 0.9456, 0.7266], ["O", 0.6098, 0.9566, 0.5978], ["N", 0.6892, 0.8341, 0.71], ["La", 0.91, 0.2468, 0.7366], ["O", 0.8417, 0.4107, 0.3124], ["N", 0.0339, 0.495, 0.726], ["N", 0.8378, 0.0499, 0.3238], ["O", 0.4919, 0.1236, 0.5659], ["O", 0.1569, 0.7445, 0.2918], ["O", 0.2735, 0.2897, 0.3753], ["La", 0.9343, 0.6238, 0.2938], ["O", 0.8525, 0.0774, 0.5276], ["N", 0.044, 0.8451, 0.7091], ["La", 0.3545, 0.8333, 0.8465], ["O", 0.3009, 0.3083, 0.8334], ["La", 0.7058, 0.5022, 0.6158], ["N", 0.3745, 0.5135, 0.4643], ["O", 0.0473, 0.1773, 0.2454], ["La", 0.1433, 0.7264, 0.4184], ["O", 0.422, 0.722, 0.7952], ["La", 0.8242, 0.4028, 0.4018], ["O", 0.9168, 0.2681, 0.6397], ["La", 0.1665, 0.4106, 0.3971], ["O", 0.6791, 0.1692, 0.468], ["La", 0.6109, 0.2715, 0.2814], ["La", 0.2743, 0.5963, 0.5173], ["N", 0.9438, 0.6294, 0.3854], ["La", 0.5959, 0.2907, 0.5066], ["O", 0.7249, 0.5162, 0.2502], ["O", 0.2563, 0.9503, 0.3922], ["La", 0.163, 0.085, 0.4065], ["La", 0.3809, 0.501, 0.628], ["O", 0.2583, 0.622, 0.6352], ["La", 0.9316, 0.6263, 0.7287], ["O", 0.5965, 0.593, 0.6524], ["O", 0.4789, 0.4161, 0.3044], ["La", 0.2671, 0.9459, 0.7204], ["O", 0.2642, 0.2835, 0.6468], ["La", 0.2707, 0.6337, 0.2901], ["N", 0.9288, 0.6091, 0.6336], ["La", 0.8209, 0.7266, 0.4037], ["N", 0.6109, 0.626, 0.3792], ["La", 0.0406, 0.837, 0.8272], ["O", 0.3687, 0.504, 0.7306], ["La", 0.2679, 0.9648, 0.2955], ["O", 0.5997, 0.9563, 0.3944], ["O", 0.9456, 0.95, 0.4264], ["O", 0.3766, 0.181, 0.4645], ["O", 0.128, 0.0552, 0.7953], ["O", 0.6721, 0.8201, 0.4755], ["O", 0.8395, 0.7702, 0.7887], ["O", 0.3767, 0.8432, 0.5126], ["O", 0.846, 0.756, 0.3127], ["O", 0.1395, 0.0567, 0.318], ["N", 0.6911, 0.1437, 0.7111], ["O", 0.2347, 0.6048, 0.8732], ["La", 0.9299, 0.9629, 0.2783], ["La", 0.0251, 0.4795, 0.8241], ["La", 0.9325, 0.9389, 0.5176], ["La", 0.5919, 0.9411, 0.7479], ["La", 0.4902, 0.0735, 0.401], ["La", 0.4949, 0.4073, 0.3931], ["La", 0.9098, 0.592, 0.5173], ["O", 0.7849, 0.3777, 0.562], ["O", 0.4857, 0.3956, 0.5649], ["N", 0.054, 0.5273, 0.4818], ["La", 0.7138, 0.5108, 0.8459], ["N", 0.5917, 0.61, 0.8403], ["La", 0.6092, 0.6291, 0.742], ["N", 0.483, 0.7297, 0.307], ["La", 0.3635, 0.1608, 0.8319], ["La", 0.4914, 0.7259, 0.3987], ["N", 0.1676, 0.4183, 0.3057], ["La", 0.2714, 0.6429, 0.7282], ["La", 0.6608, 0.1695, 0.8616], ["O", 0.0662, 0.8106, 0.5001], ["O", 0.0831, 0.3261, 0.8048], ["O", 0.1999, 0.7696, 0.7839], ["La", 0.3894, 0.1899, 0.6281], ["La", 0.9268, 0.2724, 0.2952], ["N", 0.9337, 0.2892, 0.3923], ["La", 0.2691, 0.2956, 0.5113], ["O", 0.9361, 0.6083, 0.83], ["O", 0.6029, 0.2909, 0.3747], ["N", 0.4766, 0.0517, 0.314], ["N", 0.1545, 0.3837, 0.5583], ["La", 0.2624, 0.288, 0.286], ["N", 0.5895, 0.9059, 0.8713], ["O", 0.2468, 0.948, 0.8756], ["N", 0.2635, 0.9452, 0.6253], ["La", 0.6971, 0.1785, 0.6207], ["La", 0.9673, 0.3024, 0.5033], ["O", 0.8243, 0.3062, 0.8152], ["O", 0.9568, 0.9296, 0.8799], ["La", 0.0309, 0.4846, 0.629], ["La", 0.6191, 0.967, 0.294], ["H", 0.0506, 0.2007, 0.2096], ["H", 0.7231, 0.5179, 0.213], ["H", 0.6881, 0.8429, 0.2056], ["H", 0.362, 0.1645, 0.2088], ["H", 0.5424, 0.8206, 0.89], ["H", 0.2299, 0.955, 0.9117], ["H", 0.641, 0.9602, 0.9019], ["H", 0.2119, 0.5862, 0.9094]]}, "structure_after_r2scan": {"lattice_angstrom": [[12.271, 0.0, 0.0], [-6.135, 10.627, 0.0], [0.0, 0.0, 25.871]], "sites_fractional": [["Mo", 0.1231, 0.6322, 0.0587], ["Te", 0.7935, 0.291, 0.9828], ["Te", 0.7964, 0.2958, 0.1342], ["Mo", 0.2842, 0.9515, 0.0594], ["Te", 0.9634, 0.6231, 0.9842], ["Te", 0.9593, 0.6217, 0.1307], ["Mo", 0.1165, 0.1332, 0.0578], ["Te", 0.7849, 0.7807, 0.9854], ["Te", 0.7861, 0.78, 0.128], ["Mo", 0.308, 0.4517, 0.0578], ["Te", 0.9495, 0.1193, 0.986], ["Te", 0.9466, 0.1154, 0.1284], ["Mo", 0.4426, 0.7576, 0.0595], ["Te", 0.1241, 0.4521, 0.9962], ["Te", 0.1253, 0.4528, 0.1222], ["Mo", 0.4404, 0.2761, 0.0567], ["Te", 0.1145, 0.9544, 0.9938], ["Te", 0.1123, 0.9531, 0.1248], ["Mo", 0.6191, 0.6266, 0.0568], ["Te", 0.2862, 0.2845, 0.9845], ["Te", 0.2875, 0.2846, 0.1297], ["Mo", 0.7987, 0.949, 0.0572], ["Te", 0.4573, 0.616, 0.983], ["Te", 0.4587, 0.6124, 0.1333], ["Mo", 0.6382, 0.1532, 0.0595], ["Te", 0.2929, 0.7917, 0.9899], ["Te", 0.2906, 0.7895, 0.1299], ["Mo", 0.8126, 0.4567, 0.0568], ["Te", 0.4529, 0.1157, 0.9887], ["Te", 0.4527, 0.1176, 0.1272], ["Mo", 0.9431, 0.772, 0.0571], ["Te", 0.626, 0.4511, 0.9917], ["Te", 0.6246, 0.4485, 0.1195], ["Mo", 0.9379, 0.2729, 0.0583], ["Te", 0.6173, 0.9552, 0.9996], ["Te", 0.6198, 0.954, 0.1213], ["La", 0.846, 0.09, 0.4102], ["O", 0.6176, 0.3133, 0.6455], ["La", 0.7679, 0.8563, 0.8496], ["La", 0.0673, 0.1638, 0.845], ["La", 0.2631, 0.2899, 0.7365], ["N", 0.3884, 0.19, 0.7226], ["O", 0.4682, 0.033, 0.8033], ["O", 0.9299, 0.9659, 0.629], ["O", 0.7285, 0.869, 0.2403], ["La", 0.6088, 0.2875, 0.7366], ["O", 0.7254, 0.1855, 0.2577], ["O", 0.8102, 0.7411, 0.5578], ["La", 0.3959, 0.858, 0.6098], ["O", 0.3776, 0.1825, 0.2471], ["O", 0.4969, 0.6928, 0.5685], ["La", 0.0599, 0.192, 0.6166], ["N", 0.5982, 0.2997, 0.8398], ["O", 0.8767, 0.0607, 0.8028], ["La", 0.7034, 0.832, 0.62], ["La", 0.0448, 0.8532, 0.6174], ["O", 0.0836, 0.2231, 0.4585], ["La", 0.6228, 0.647, 0.2911], ["O", 0.402, 0.8592, 0.7008], ["O", 0.7165, 0.5144, 0.7482], ["O", 0.0538, 0.1811, 0.7088], ["O", 0.2757, 0.6488, 0.3863], ["La", 0.6278, 0.9841, 0.5095], ["N", 0.1746, 0.0999, 0.5503], ["N", 0.7221, 0.5191, 0.4755], ["La", 0.2891, 0.997, 0.5155], ["La", 0.6035, 0.624, 0.5068], ["La", 0.3811, 0.5295, 0.8424], ["La", 0.9332, 0.9606, 0.7268], ["O", 0.6178, 0.9681, 0.6057], ["N", 0.7009, 0.8511, 0.7117], ["La", 0.9287, 0.2672, 0.7383], ["O", 0.8459, 0.4229, 0.3109], ["N", 0.0388, 0.5051, 0.7245], ["N", 0.8483, 0.0673, 0.3229], ["O", 0.509, 0.1195, 0.5601], ["O", 0.1634, 0.7537, 0.3031], ["O", 0.2798, 0.2983, 0.3784], ["La", 0.9381, 0.6353, 0.2946], ["O", 0.8551, 0.0926, 0.5382], ["N", 0.0544, 0.859, 0.7069], ["La", 0.3537, 0.8364, 0.8468], ["O", 0.3194, 0.316, 0.8327], ["La", 0.7171, 0.5191, 0.6142], ["N", 0.3817, 0.5149, 0.467], ["O", 0.0603, 0.1887, 0.241], ["La", 0.152, 0.7377, 0.4139], ["O", 0.4123, 0.7153, 0.7971], ["La", 0.8335, 0.4141, 0.4017], ["O", 0.9309, 0.2801, 0.6418], ["La", 0.1705, 0.4169, 0.3987], ["O", 0.7053, 0.1881, 0.4686], ["La", 0.6175, 0.2858, 0.2837], ["La", 0.2776, 0.6069, 0.5168], ["N", 0.9462, 0.6386, 0.3855], ["La", 0.6122, 0.3026, 0.509], ["O", 0.7318, 0.5325, 0.2468], ["O", 0.2709, 0.9663, 0.3951], ["La", 0.1679, 0.0922, 0.4083], ["La", 0.3943, 0.5161, 0.6247], ["O", 0.2656, 0.6324, 0.6322], ["La", 0.9444, 0.6428, 0.7288], ["O", 0.6137, 0.6134, 0.6506], ["O", 0.4907, 0.4255, 0.3072], ["La", 0.275, 0.9578, 0.7224], ["O", 0.2768, 0.2992, 0.6439], ["La", 0.2803, 0.6445, 0.2934], ["N", 0.9377, 0.6244, 0.6328], ["La", 0.8311, 0.7409, 0.4053], ["N", 0.6176, 0.6396, 0.3838], ["La", 0.0501, 0.8472, 0.8309], ["O", 0.3829, 0.5175, 0.7226], ["La", 0.2782, 0.9767, 0.2984], ["O", 0.6115, 0.9689, 0.3973], ["O", 0.9522, 0.9614, 0.4237], ["O", 0.3962, 0.1973, 0.4657], ["O", 0.1464, 0.0609, 0.7961], ["O", 0.7051, 0.8518, 0.4814], ["O", 0.8543, 0.7839, 0.7897], ["O", 0.3866, 0.8547, 0.5089], ["O", 0.8508, 0.7675, 0.3135], ["O", 0.149, 0.0677, 0.3188], ["N", 0.7044, 0.1632, 0.7162], ["O", 0.2468, 0.6138, 0.8827], ["La", 0.9396, 0.978, 0.2801], ["La", 0.0472, 0.5065, 0.8263], ["La", 0.9275, 0.9548, 0.5159], ["La", 0.5954, 0.9534, 0.7433], ["La", 0.5034, 0.0865, 0.4022], ["La", 0.5011, 0.4163, 0.3966], ["La", 0.9252, 0.6116, 0.516], ["O", 0.8212, 0.3888, 0.5593], ["O", 0.4972, 0.4147, 0.5638], ["N", 0.0647, 0.5406, 0.4808], ["La", 0.7193, 0.5213, 0.8443], ["N", 0.5992, 0.6249, 0.8408], ["La", 0.6155, 0.6439, 0.7414], ["N", 0.4931, 0.7439, 0.3103], ["La", 0.3776, 0.1667, 0.8347], ["La", 0.5005, 0.7419, 0.4006], ["N", 0.1798, 0.4301, 0.3054], ["La", 0.2732, 0.6435, 0.7264], ["La", 0.6777, 0.1734, 0.8515], ["O", 0.0806, 0.8267, 0.4945], ["O", 0.1278, 0.3678, 0.8056], ["O", 0.1917, 0.7649, 0.7873], ["La", 0.3924, 0.1957, 0.6236], ["La", 0.9352, 0.287, 0.2935], ["N", 0.9434, 0.3054, 0.3879], ["La", 0.2751, 0.3076, 0.5103], ["O", 0.939, 0.6173, 0.8349], ["O", 0.6119, 0.3024, 0.3773], ["N", 0.4863, 0.0622, 0.3158], ["N", 0.1617, 0.3981, 0.5573], ["La", 0.2723, 0.2962, 0.2886], ["N", 0.5935, 0.9151, 0.8655], ["O", 0.2558, 0.9583, 0.881], ["N", 0.2738, 0.9575, 0.625], ["La", 0.7148, 0.1896, 0.6221], ["La", 0.9635, 0.3176, 0.5075], ["O", 0.8644, 0.3165, 0.8249], ["O", 0.9682, 0.948, 0.8821], ["La", 0.0356, 0.4963, 0.6268], ["La", 0.6307, 0.9817, 0.2945], ["H", 0.08, 0.2466, 0.213], ["H", 0.7167, 0.527, 0.2101], ["H", 0.6942, 0.8667, 0.2066], ["H", 0.3771, 0.1737, 0.2098], ["H", 0.5456, 0.8176, 0.868], ["H", 0.2281, 0.9628, 0.9156], ["H", 0.6153, 0.9416, 0.9037], ["H", 0.2142, 0.583, 0.9168]]}, "definitions": "The barrier for holes is the channel's valence edge less the insulator's, and that for electrons is the insulator's conduction edge less the channel's. By our own rule, the glass's valence edge passes over one filled level for every 20 anions, which in oxides usually puts it 0.2 to 0.7 eV under the highest, and with nitrogen can put it further. Its conduction edge passes over up to as many empty levels that are spread over fewer than ten atoms.", "notes_on_the_results": {"why_null": "Most of this design's stacks have no gap, so charge can cross their interfaces and pin the line-up. The mean barriers are left null, as are those of each stack with no gap."}, "run_times": ["r²SCAN and HSE06 on the channel in our DFT code, 2 runs (3 to 12 atoms): 17 to 235 s each on 16 vCPUs (AMD EPYC, Intel Xeon).", "melt, quench and vibrations of the glass with PET-MAD, 6 runs (92 atoms): 809 to 1,671 s each on 4 vCPUs (AMD EPYC, Intel Xeon).", "r²SCAN relaxation of the glass in our DFT code, 6 runs (92 atoms): 412 to 1,314 s each on 16 vCPUs (AMD EPYC).", "levels of the glass in our DFT code, once with HSE06 and twice with dielectric-dependent PBE0, 6 runs (92 atoms): 327 to 481 s each on 16 vCPUs (AMD EPYC).", "melt and quench of the film with PET-MAD, 16 runs (136 atoms): 1,942 to 4,006 s each on 4 vCPUs (AMD EPYC).", "relaxation of the sheet on the film with PET-MAD and D3, 16 runs (172 atoms): 446 to 1,077 s each on 4 vCPUs (AMD EPYC).", "r²SCAN+rVV10 relaxation of the stack in our DFT code, 16 runs (172 atoms): 159 to 588 s each on 16 vCPUs (AMD EPYC, Intel Xeon)."]}